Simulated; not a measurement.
{"formula": "K2Se2", "space_group": "P-62m", "property": "Raman spectrum", "method": {"name": "harmonic modes at Γ, from force constants by displacements in r²SCAN+rVV10, and Born charges and Raman tensors by perturbation theory in r²SCAN, with Placzek's formula for a powder's areas at 532 nm and 300 K, off resonance", "program": "The DFT code, with our own scripts for the modes, their symmetries and their areas", "known_error": "In our tests on 40 insulators, half of 110 measured Raman lines were met within 1.4%, and nine in ten within 7%; the line of largest area was the one that is measured strongest in 8 of 10 crystals (whose spectra we took from memory), and no efficiency was set against a measured one."}, "notes": ["Strongest means of largest area. Widths aren't calculated, and a narrow line may stand taller.", "Only a few kinds of bond are examined in naming a mode's motion, so it may also stretch others.", "Polar modes are given at their transverse frequencies, with only the Raman area that is scattered within about 15 cm⁻¹ of those. Their longitudinal and oblique waves scatter at other frequencies, and are left out of the lines, the total and the shares.", "Stability away from Γ wasn't calculated."], "caution": "Some of these results are doubtful; see the notes after them.", "structure": {"cell": {"a": 8.842, "c": 5.995}, "sites": [["K", "3f", 0.3146, 0, 0], ["K", "3g", 0.6489, 0, 0.5], ["Se", "2e", 0, 0, 0.2994], ["Se", "4h", "1/3", "2/3", 0.2019]], "relaxed_in": "r²SCAN+rVV10", "starting_structure": "a calculated one from the Materials Project"}, "values": {"lines_allowed_by_symmetry": 15, "strongest_line_cm-1": 256, "strongest_line_percent_of_area": 67, "strongest_line_efficiency_1e-9_per_cm_per_sr": 1700, "total_efficiency_1e-9_per_cm_per_sr": 2500, "lines": [{"frequency_cm-1": 53, "symmetry": "E″", "area_percent_of_strongest": 2, "kinetic_energy_and_motion": "Se 77%, K 23%; turns Se₂ groups"}, {"frequency_cm-1": 63, "symmetry": "E″", "area_percent_of_strongest": "<1", "kinetic_energy_and_motion": "Se 82%, K 18%; turns Se₂ groups"}, {"frequency_cm-1": 71, "symmetry": "E″", "area_percent_of_strongest": "<1", "kinetic_energy_and_motion": "Se 93%; turns Se₂ groups"}, {"frequency_cm-1": 73, "symmetry": "E′", "area_percent_of_strongest": "<1", "kinetic_energy_and_motion": "Se 81%, K 19%; shifts Se₂ groups"}, {"frequency_cm-1": 80, "symmetry": "E′", "area_percent_of_strongest": "<1", "kinetic_energy_and_motion": "Se 80%, K 20%; shifts Se₂ groups"}, {"frequency_cm-1": 107, "symmetry": "E″", "area_percent_of_strongest": "<1", "kinetic_energy_and_motion": "K 78%, Se 22%"}, {"frequency_cm-1": 111, "symmetry": "A1′", "area_percent_of_strongest": 2, "kinetic_energy_and_motion": "K 99%"}, {"frequency_cm-1": 117, "symmetry": "E′", "area_percent_of_strongest": "<1", "kinetic_energy_and_motion": "K 91%"}, {"frequency_cm-1": 118, "symmetry": "E″", "area_percent_of_strongest": "<1", "kinetic_energy_and_motion": "K 75%, Se 25%"}, {"frequency_cm-1": 129, "symmetry": "E′", "area_percent_of_strongest": "<1", "kinetic_energy_and_motion": "K 82%, Se 18%"}, {"frequency_cm-1": 143, "symmetry": "E′", "area_percent_of_strongest": "<1", "kinetic_energy_and_motion": "K 75%, Se 25%"}, {"frequency_cm-1": 149, "symmetry": "E′", "area_percent_of_strongest": "<1", "kinetic_energy_and_motion": "K 80%, Se 20%"}, {"frequency_cm-1": 150, "symmetry": "A1′", "area_percent_of_strongest": "<1", "kinetic_energy_and_motion": "K 99%"}, {"frequency_cm-1": 256, "symmetry": "A1′", "area_percent_of_strongest": 100, "kinetic_energy_and_motion": "Se 100%; stretches Se–Se"}, {"frequency_cm-1": 267, "symmetry": "A1′", "area_percent_of_strongest": 44, "kinetic_energy_and_motion": "Se 99%; stretches Se–Se"}], "optical_modes_by_where_symmetry_allows_them": {"Raman": "4A1′ + 5E″", "infrared": "3A2″", "Raman and infrared": "6E′", "neither Raman nor infrared": "A1″ + 3A2′"}, "mean_electronic_permittivity": 3.41}, "ground_state": {"method": "r²SCAN+rVV10", "program": "dft", "energy_above_hull_meV_per_atom": 0, "magnetic_order": "none"}, "notes_on_the_results": {"notes": ["In the vibration at 256 cm⁻¹, with the largest move of an atom taken as 0.1 Å, the first-order changes of length include −0.01 to +0.20 Å for Se–Se (2.41 to 2.42 Å long) and −0.06 to +0.04 Å for K–Se (3.27 to 3.38 Å long, and changing most at 3.38).", "For the three strongest lines, the sites with at least 15% of the kinetic energy are: Se2 (100%) in the A1′ line at 256 cm⁻¹; Se1 (99%) in the A1′ line at 267 cm⁻¹; K2 (68%) and K1 (31%) in the A1′ line at 111 cm⁻¹. An element's sites are numbered in the structure's order.", "With a least direct gap of only 1.53 eV in r²SCAN+rVV10, the Raman strengths are rough, and in our test a gap of 1.2 eV gave ZnO the wrong strongest line. They grow fast as a gap narrows, so any error in the gap shows in them, and a laser of 2.33 eV that is near the real gap, or above it, gives other strengths, by resonance.", "The remaining notes are on the crystal's structure and ground state.", "At its size, the gap in r²SCAN+rVV10 is typically 20 to 40% too narrow, by our tests, and can be under half the real one."]}, "run_times": {"this_property": ["r²SCAN+rVV10 finite-difference Γ-point phonons with their ground state (12 atoms, 45 k-points): 56 s on 16 vCPUs (AMD EPYC).", "r²SCAN DFPT permittivity and Born charges with their ground state (12 atoms, 45 k-points, 96-point k-mesh for the density and further k-points of its own for the field's response): 75 s on 16 vCPUs (AMD EPYC).", "r²SCAN DFPT Raman tensors and χ⁽²⁾ with their ground state (12 atoms, 36 k-points, 324-point k-mesh for the density and further k-points of its own for the field's response): 9.3 min on 16 vCPUs (Intel Xeon).", "Together these used 3.1 vCPU-hours."]}}